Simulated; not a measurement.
{"formula": "Al2Te3", "space_group": "P2_1/c", "property": "orbital make-up of the electronic states", "method": {"name": "r²SCAN+rVV10, with Löwdin's projections of the states", "program": "our DFT code", "known_error": "In our tests on 61 crystals, our DFT code and VASP agreed within 0.05 eV on a centre and 1 point on a share nine times in ten, but another choice of orbitals often changes a share by 10 to 60% of itself, and typically moves a centre by 0.1 eV, or by 0.3 for an early metal's d and 0.7 for a metal's p."}, "notes": ["Our DFT code projects the states on free atoms' orbitals, made orthogonal by Löwdin's method, and our own script averages over energy, so counts and shares are approximate.", "A shell's centre is the mean energy of the middle 80% of its filled states, over all its element's atoms, and its marks are the means around their 10% and 90% points. Its count includes its share of the bonds, so a formally empty shell has one too.", "Energies are from the valence-band top, and states are counted down to −17 eV. A shell may have gaps between its marks, so its centre is a mean and needn't be a level. Weight in a distant band can pull a mark far out, and the centre too.", "The shares of the highest filled and the lowest empty state are means over any states that are degenerate with them. Those within 0.3 eV can differ, since a flatter band nearby can outweigh that state.", "These states are calculated without spin–orbit coupling, which would split Te 5p.", "The remaining notes are on the crystal's structure and ground state.", "The gap in r²SCAN+rVV10 is typically 20 to 30% too narrow, by our tests.", "With spin–orbit coupling a gap in r²SCAN+rVV10 is usually too narrow, so it needn't be nearer the real one than the gap without."], "caution": "Some of these results are doubtful; see the notes after them.", "structure": {"cell": {"a": 7.205, "b": 12.895, "c": 14.312, "beta": 89.93}, "sites": [["Al", "4e", 0.0695, 0.0698, 0.316], ["Al", "4e", 0.0811, 0.7487, 0.8108], ["Al", "4e", 0.4206, 0.0907, 0.6959], ["Al", "4e", 0.4299, 0.0926, 0.1762], ["Te", "4e", 0.0737, 0.076, 0.129], ["Te", "4e", 0.0805, 0.7415, 0.1329], ["Te", "4e", 0.0942, 0.0926, 0.6061], ["Te", "4e", 0.4101, 0.7419, 0.8973], ["Te", "4e", 0.4162, 0.0784, 0.874], ["Te", "4e", 0.4257, 0.0854, 0.363]], "relaxed_in": "r²SCAN+rVV10", "starting_structure": "a calculated one from the Materials Project"}, "values": {"filled_shells": {"Al 3p": {"electrons_per_atom": 1.8, "centre_eV": null, "lower_mark_eV": null, "upper_mark_eV": -1.5}, "Te 5s": {"electrons_per_atom": 1.7, "centre_eV": -10.71, "lower_mark_eV": -11.9, "upper_mark_eV": -5.7}, "Te 5p": {"electrons_per_atom": 4.4, "centre_eV": -2.32, "lower_mark_eV": -5.0, "upper_mark_eV": -0.6}}, "shares_within_0.3_eV_of_the_valence_band_top_percent": {"Te 5p": 90, "Al 3p": 5, "Te 5s": 1, "the rest": 4}, "shares_within_0.3_eV_of_the_conduction_band_bottom_percent": {"Te 5p": 29, "Al 3p": 23, "Te 5s": 5, "the rest": 44}, "shares_of_the_highest_filled_state_percent": {"Te 5p": 93, "Al 3p": 3, "the rest": 4}, "shares_of_the_lowest_empty_state_percent": {"Te 5p": 30, "Al 3p": 17, "Te 5s": 3, "the rest": 50}}, "ground_state": {"method": "r²SCAN+rVV10", "program": "our DFT code", "energy_above_hull_meV_per_atom": 0, "magnetic_order": "none"}, "notes_on_the_results": {"notes": ["Part of Al 3p lies far down, among the s bands, which pull its lower mark down to −11.3 eV, and can pull its centre too, which comes out at −4.83 eV, so neither is given as a value.", "The rest of the states lies in shells that aren't named, such as most elements' outer s, or in no orbital, as between the atoms. At the conduction-band bottom it is so large that the named shells are a poor description.", "The remaining notes are on the crystal's structure and ground state.", "The ground state's band edges weren't searched for again with spin–orbit coupling, so its gap with that may be too wide."]}, "run_times": {"this_property": ["Our DFT code, r²SCAN+rVV10 single point with density of states (40 atoms, 36 k-points, 160-point k-mesh for the density of states): 5.0 min on 16 vCPUs (AMD EPYC)."]}}